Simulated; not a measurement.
{"step": "Al(CH3)2Cl* → Al(CH3)2* + Cl*", "covered_by": "Al*, 19 in the cell, or 16.4 a nm²", "face": "Al₃Sc(111)", "about": "Part of a network of reactions for the thermal atomic layer deposition of Al3Sc on itself. The slab was cut from the crystal at rev-vdW-DF2's lattice (a = 4.094 Å), and is 7.3 Å thick, with its lowest 50% of atoms held and Al and Sc outermost. In rev-vdW-DF2 it had the lowest surface energy of 9 endings of 5 low-index faces that aren't polar, each in its smallest cell, at chemical potentials midway between those of the film's equilibria with its two neighbouring solids. In rev-vdW-DF2's tests of this slab with Cl, CO and an adatom, a finer k-mesh than the energies' moved an energy of adsorption by up to 0.03 eV (2.3%), a wider cell (where the site was the same) by 0.04 eV (2.8%), and more held layers by 0.11 eV (7.6%), where the percentages are of those energies' mean size.", "method": "Plane-wave PAW DFT in our DFT code. rev-vdW-DF2 made the structures and vibrations, from starts that learned potentials proposed, and r²SCAN+rVV10, optB88-vdW and RPBE are single points on those structures. optB88-vdW is close kin to rev-vdW-DF2, so their agreement shows little. RPBE has no dispersion, so it binds large fragments too weakly, to the slab and to each other. A star marks what is adsorbed. Energies are electronic, with no zero-point energy unless they say so. PET-MAD ran with D3 dispersion. The slab is Al48Sc16, with its lowest 32 atoms held, in a cell of 1.16 nm² by 27.5 Å, with a dipole correction. Its k-mesh is 2×2 shifted for structures and 3×3 shifted for energies, which are extrapolated from a Gaussian smearing of 0.2 eV. Each energy had a search for lower electronic states. rev-vdW-DF2's also tested for a magnet, and the other methods have spin only where it found one. In a bond or a structure the slab's atoms are marked (s) and the layer's (l), and z is from the slab's highest atom under the layer alone. Atoms count as bonded within 1.22 times the sum of their covalent radii plus 0.1 Å, and hollows of different stacking aren't told apart. Wavenumbers are with the slab held still, so by the reduced mass the stretch of a bond to one of its atoms is too low, by up to about half where that atom is much the lighter. The layer is held still too, so the stretch of a heavy atom's bond to one of its light atoms can be several times too low. The layer serves as the surface. Its atoms stay near their places in the lowest arrangement found in which all touch the slab, and none of the slab's moves by over about 1.8 Å. Each energy is taken against that layer alone. Whatever the equation names is added to the whole layer. Whether such a layer would form, or last at a process's temperature, isn't tested here. Each reactant and product is at its lowest found, in a cell of its own with the whole layer.", "the_layer_alone_in_rev-vdW-DF2": {"copies_by_their_bonds": {"Al to 2 Al and 1 Sc": 5, "Al to 1 Al": 5, "Al to 1 Al and 1 Sc": 4, "Al to 1 Sc": 2, "Al to 3 Al": 2, "Al to 2 Al": 1}, "contacts_of_bonding_length_between_copies": {"Al–Al": 57}}, "search": "The learned potential PET-MAD began 18 scans and 40 guesses with the bonds half made, and refined the lowest. DFT tried 3 of its lowest paths, and a lower one may exist. Moves between sites are taken to be faster than the step.", "known_errors": ["Against 15 barriers of small molecules on Ru, Rh, Ir and NiAl, derived from measurements (three are those of functionals that match molecular beams, one of them RPBE), the mean absolute error was 0.41 eV (46% of the mean size) in rev-vdW-DF2, 0.50 (55%) in r²SCAN+rVV10, 0.35 (39%) in optB88-vdW and 0.16 (18%) in RPBE. On average rev-vdW-DF2 put the 7 from the gas 0.56 eV (77%) too low, the 5 splittings on the surface 0.29 eV (31%) too low and the 3 recombinations 0.28 eV (22%) too high. In rev-vdW-DF2, 29 differences between them of over 0.2 eV (0.87 on average) were 58% off, and 86% had the right sign. So rev-vdW-DF2 missed our pass mark (0.2 eV and 25%, with differences under 50% off and 85% right in sign). RPBE met it. Trends between faces are barely tested. No measured case had a halogen, a precursor or a large ligand, or was on Mo or a silicide.", "In all 26 whole reactions that were checked against tabulated enthalpies (of metal halides, carbonyls and RuO₄), all four methods put the way from the gaseous precursor to the film too far uphill, by a mean 1.6 to 1.9 eV a molecule (47% to 57% of the mean size). Their spread doesn't show this error, and how it's shared among the steps is unknown.", "That check is of clean faces. Among spectators only two values were checked, water's binding among O on Ru and CO's barrier to burning among O on Rh (with 0.44 of a layer, against the measured 0.5), and the mean absolute error was 0.18 eV (20% of the mean size) in rev-vdW-DF2, 0.33 (37%) in r²SCAN+rVV10, 0.18 (21%) in optB88-vdW and 0.27 (30%) in RPBE. These are too few for a pass.", "A lower arrangement may exist. A fragment that is no step's reactant has seldom had such a start.", "Of 161 random states and tops on covered faces, a search twice as long from another seed found one lower by over 0.1 eV for 29 (18%), by 1.12 eV at most, and only a higher one for 25. It found one for 1 of the 2 that had none.", "In 14 random cases with no spin in the narrower cells, VASP's r²SCAN+rVV10 gave the saddles' heights over their two ends within 0.008 eV of this program's on average (1.0% of their mean size), and 0.04 eV at worst."], "outcome": "The top is a saddle that was converged on DFT's forces, with a negative curvature along its mode. DFT relaxations from its two sides gave the structures before and after it. Those could stop at 0.05 eV/Å, so either may be a shelf and no true minimum.", "top_above_the_reactants_eV": {"covered": {"rev-vdW-DF2": 0.35, "r²SCAN+rVV10": 0.44, "optB88-vdW": 0.37, "RPBE": 0.54, "range": "0.19 eV, 45% of their mean size (0.09 eV without RPBE)"}}, "top_above_the_free_molecule_eV": {"covered": {"rev-vdW-DF2": -1.07, "r²SCAN+rVV10": -0.94, "optB88-vdW": -1.16, "RPBE": -0.27, "range": "0.89 eV, 103% of their mean size (0.22 eV without RPBE)", "signs": "agree"}}, "rates": {"about": "By transition-state theory, at kT/h over the highest in free energy of the top and the two sides, with no tunnelling, diffusion or count of equivalent paths. Where two fragments meet, a constant is per site, and is to be multiplied by both coverages. The adsorbate's atoms vibrate harmonically on a rigid slab, with imaginary modes and those under 50 cm⁻¹ raised to that, which understates the entropy of what is loosely bound. They leave out the layer's own vibrations and the entropy of its arrangements. The products apart have no energy here, so no rise to them is counted.", "°C": [200, 300, 400], "forward": {"rev-vdW-DF2_zero_point_change_to_the_top_eV": -0.02, "rev-vdW-DF2_prefactor_over_the_top_at_300_°C_per_s": "7.3e+12", "log10_rate_constant_per_s": {"rev-vdW-DF2": [9.4, 10.0, 10.4], "r²SCAN+rVV10": [8.3, 9.2, 9.7], "optB88-vdW": [9.1, 9.8, 10.3], "RPBE": [7.3, 8.3, 9.0], "range": [2.1, 1.7, 1.4], "range_without_RPBE": [1.1, 0.8, 0.7]}}, "from_the_gas": {"about": "Of an ideal gas that is trapped at every collision, and then either leaves or takes this step, on 15 sites a nm².", "collisions_per_site_and_s_at_10_Pa": [8400.0, 7600.0, 7000.0], "log10_chance_per_collision": {"rev-vdW-DF2": [0.0, 0.0, 0.0], "r²SCAN+rVV10": [0.0, 0.0, 0.0], "optB88-vdW": [0.0, 0.0, 0.0], "RPBE": [-1.8, -2.1, -2.3], "range": [1.8, 2.1, 2.3], "range_without_RPBE": [0.0, 0.0, 0.0]}}}, "in_rev-vdW-DF2": {"apart": {"Al(CH3)2Cl*": "Al to 1 Al; Cl to 1 Al", "Al(CH3)2*": "Al to 3 Al"}, "along_the_path": {"before": {"eV_against_the_top_on_the_structures_mesh": -0.16, "parting_Al1–Cl10_Å": 2.41, "bonded": "Al to 1 Al; Cl to 1 Al"}, "top": {"eV_against_the_top_on_the_structures_mesh": 0.0, "parting_Al1–Cl10_Å": 3.2, "bonded": "Al to 2 Al; Cl to 1 Al"}, "after": {"eV_against_the_top_on_the_structures_mesh": -0.05, "parting_Al1–Cl10_Å": 4.03, "bonded": "Al to 3 Al; Cl to 1 Al"}}, "at_the_top": {"bonds_to_the_slab_Å": {"Al1–Al(l)": [2.77, 2.88], "Cl10–Al(l)": [2.19]}, "own_bonds_Å": {"Al1–C2": 1.98, "Al1–C6": 1.98}, "bader_charge_e": -0.56, "bader_charges_e": {"Al1": 1.71, "C2": -0.72, "C6": -0.72, "Cl10": -0.82}, "work_function_eV": {"the_layer_alone": 4.2, "with_it": 4.54}, "wavenumbers_cm-1": "47i 35 49 57 60 90 110 122 135 149 200 280 540 582 591 642 659 696 1157 1163 1384 1387 1388 1394 2915 2919 2989 2995 2997 3006", "structure_Å": "Al1 0.00 0.00 4.89; C2 -1.64 -0.26 5.95; H3 -1.48 -1.04 6.71; H4 -1.90 0.67 6.48; H5 -2.51 -0.55 5.34; C6 1.77 -0.42 5.66; H7 2.02 -1.49 5.54; H8 2.59 0.17 5.25; H9 1.71 -0.21 6.74; Cl10 0.89 2.95 5.76; Al(l) -0.85 1.80 2.95; Al(l) -0.52 -0.72 2.15; Al(l) 1.46 3.39 3.68"}}, "notes": ["On the clean face's lowest proposed path DFT found no saddle, as it only falls towards the products, so there is no top to compare.", "Al(CH3)2Cl* is bound differently on the clean face (Al to 2 Al and 1 Sc; Cl to 1 Sc), so the two faces' values are of unlike states."], "doubts": ["Some of these results are doubtful; see the notes after them."], "notes_on_the_results": {"doubts": ["Al(CH3)2Cl* moves distant atoms of the slab or the layer by up to 1.41 Å, so its energy may include a change of the face itself.", "In rev-vdW-DF2 2 of 5 starts of Al(CH3)2Cl* didn't stay as they were. The lowest of those left the surface or changed its bonds, 0.06 eV above the given state.", "In rev-vdW-DF2 2 of 5 starts of Al(CH3)2Cl* on the clean face didn't stay as they were. The lowest of those became Al(CH3)2* + Cl*, 0.12 eV below the given state, which may be short-lived.", "Al(CH3)2* moves distant atoms of the slab or the layer by up to 1.21 Å, so its energy may include a change of the face itself.", "In rev-vdW-DF2 1 of 5 starts of Al(CH3)2* didn't stay as they were. The lowest of those moved an atom of the surface by 1.7 Å, 0.04 eV below the given state, which may be short-lived.", "The top moves distant atoms of the slab or the layer by up to 1.12 Å, so its energy may include a change of the face itself."]}, "run_times": ["a search for a fragment's layers with the learned potential PET-MAD (84 atoms): 1,716 s on 16 vCPUs (AMD EPYC).", "anneals by molecular dynamics, and relaxations with a learned potential, and not DFT (83 atoms): 96 s on one shared H100.", "relaxations with a learned potential, and not DFT (83 atoms): 1 s on one shared H100.", "rev-vdW-DF2 relaxation of a slab in our DFT code, 5 runs (83 atoms): 47 to 80 s each on 16 vCPUs (AMD EPYC).", "rev-vdW-DF2 single point on a slab in our DFT code, with a search for lower electronic states, 4 runs (83 to 93 atoms): 43 to 574 s each on 16 vCPUs (AMD EPYC, Intel Xeon).", "a search for a fragment's poses with the learned potential PET-MAD (93 atoms): 1,122 s on 16 vCPUs (AMD EPYC).", "a search for a step's saddles with the learned potential PET-MAD, 2 runs (93 atoms): 1,238 to 1,241 s each on 16 vCPUs (Intel Xeon).", "rev-vdW-DF2 search for a saddle and its ends in our DFT code, with the learned potential PET-MAD choosing the steps (93 atoms): 602 s on 16 vCPUs (AMD EPYC).", "r²SCAN+rVV10 single point on a slab in our DFT code, with a search for lower electronic states, 2 runs (83 to 93 atoms): 113 to 122 s each on 16 vCPUs (AMD EPYC, Intel Xeon).", "optB88-vdW single point on a slab in our DFT code, with a search for lower electronic states, 2 runs (83 to 93 atoms): 38 to 40 s each on 16 vCPUs (AMD EPYC).", "RPBE single point on a slab in our DFT code, with a search for lower electronic states, 2 runs (83 to 93 atoms): 32 to 68 s each on 16 vCPUs (AMD EPYC, Intel Xeon).", "rev-vdW-DF2 force constants of an adsorbate by finite differences in our DFT code, 2 runs (93 atoms): 514 to 605 s each on 16 vCPUs (AMD EPYC, Intel Xeon)."]}